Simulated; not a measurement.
{"formula": "C13H9I4N", "space_group": "P-1", "property": "electric field gradients and quadrupole couplings", "method": {"name": "r²SCAN+rVV10", "program": "dft", "known_error": "In our tests on 74 crystals, 83 quadrupole couplings of various elements lay typically 10% from the measured ones, and within 25% four times in five, though small ones can be far off."}, "notes": ["The gradients are for atoms at rest. Vzz is the tensor's principal value of largest size. A coupling is the size of eQVzz/h, for the isotope's tabulated quadrupole moment Q (Stone, IAEA, INDC(NDS)-0833, 2021). A site's number counts its element's sites in the structure's order.", "Spin–orbit coupling is left out, which can move the gradients at and beside I. In our tests it moved some heavy elements' by next to nothing, and Bi's in Bi₂Se₃ by over half.", "Our tests had no ²H, and no ¹⁴N in a molecule. Where water or a CH₃, NH₃ or NH₄ group turns, a measured coupling is an average, and can be far smaller.", "The remaining notes are on the crystal's structure and ground state.", "With spin–orbit coupling a gap in r²SCAN+rVV10 is usually too narrow, so it needn't be nearer the real one than the gap without."], "caution": "The crystal's structure or ground state is in some doubt; see the notes after the results.", "structure": {"cell": {"a": 7.214, "b": 10.338, "c": 11.407, "alpha": 102.96, "beta": 103.28, "gamma": 99.32}, "sites": [["C", "2i", 0.0944, 0.3767, 0.2481], ["C", "2i", 0.0154, 0.6257, 0.8671], ["C", "2i", 0.0453, 0.3969, 0.786], ["C", "2i", 0.1021, 0.7209, 0.4268], ["C", "2i", 0.1367, 0.4927, 0.3514], ["C", "2i", 0.0871, 0.5094, 0.8834], ["C", "2i", 0.2097, 0.73, 0.5463], ["C", "2i", 0.2461, 0.4993, 0.4708], ["C", "2i", 0.2469, 0.8502, 0.6455], ["C", "2i", 0.2847, 0.6153, 0.5704], ["C", "2i", 0.3497, 0.8554, 0.7634], ["C", "2i", 0.3913, 0.6233, 0.6938], ["C", "2i", 0.4195, 0.7403, 0.7868], ["H", "2i", 0.0421, 0.804, 0.4028], ["H", "2i", 0.0488, 0.7158, 0.9453], ["H", "2i", 0.1511, 0.2896, 0.2647], ["H", "2i", 0.0926, 0.3041, 0.7922], ["H", "2i", 0.1928, 0.9373, 0.6268], ["H", "2i", 0.1765, 0.5083, 0.9732], ["H", "2i", 0.2995, 0.41, 0.4846], ["H", "2i", 0.3774, 0.9468, 0.8391], ["H", "2i", 0.4438, 0.5352, 0.7123], ["N", "2i", 0.0639, 0.6061, 0.3318], ["I", "2i", 0.096, 0.9772, 0.1667], ["I", "2i", 0.2754, 0.1025, 0.4313], ["I", "2i", 0.4438, 0.2479, 0.0272], ["I", "2i", 0.4577, 0.2444, 0.7019]], "relaxed_in": "r²SCAN+rVV10", "starting_structure": "a measured one from the Crystallography Open Database"}, "values": {"sites": {"C1": {"Vzz_1e21_V_per_m2": 2.93, "asymmetry": 0.51}, "C2": {"Vzz_1e21_V_per_m2": 3.53, "asymmetry": 0.2}, "C3": {"Vzz_1e21_V_per_m2": -3.43, "asymmetry": 0.07}, "C4": {"Vzz_1e21_V_per_m2": -3.2, "asymmetry": 0.34}, "C5": {"Vzz_1e21_V_per_m2": -3.21, "asymmetry": 0.06}, "C6": {"Vzz_1e21_V_per_m2": 3.07, "asymmetry": 0.09}, "C7": {"Vzz_1e21_V_per_m2": 2.67, "asymmetry": 0.18}, "C8": {"Vzz_1e21_V_per_m2": 2.69, "asymmetry": 0.2}, "C9": {"Vzz_1e21_V_per_m2": 3.21, "asymmetry": 0.34}, "C10": {"Vzz_1e21_V_per_m2": 3.16, "asymmetry": 0.13}, "C11": {"Vzz_1e21_V_per_m2": 3.08, "asymmetry": 0.43}, "C12": {"Vzz_1e21_V_per_m2": 2.36, "asymmetry": 0.34}, "C13": {"Vzz_1e21_V_per_m2": -3.25, "asymmetry": 0.11}, "H1": {"Vzz_1e21_V_per_m2": 2.76, "asymmetry": 0.12, "isotope": "2H", "quadrupole_coupling_size_MHz": 0.191, "highest_NQR_line_MHz": 0.149}, "H2": {"Vzz_1e21_V_per_m2": 2.79, "asymmetry": 0.05, "isotope": "2H", "quadrupole_coupling_size_MHz": 0.193, "highest_NQR_line_MHz": 0.147}, "H3": {"Vzz_1e21_V_per_m2": 2.79, "asymmetry": 0.07, "isotope": "2H", "quadrupole_coupling_size_MHz": 0.193, "highest_NQR_line_MHz": 0.148}, "H4": {"Vzz_1e21_V_per_m2": 2.78, "asymmetry": 0.14, "isotope": "2H", "quadrupole_coupling_size_MHz": 0.192, "highest_NQR_line_MHz": 0.151}, "H5": {"Vzz_1e21_V_per_m2": 2.84, "asymmetry": 0.07, "isotope": "2H", "quadrupole_coupling_size_MHz": 0.196, "highest_NQR_line_MHz": 0.15}, "H6": {"Vzz_1e21_V_per_m2": 2.86, "asymmetry": 0.06, "isotope": "2H", "quadrupole_coupling_size_MHz": 0.198, "highest_NQR_line_MHz": 0.151}, "H7": {"Vzz_1e21_V_per_m2": 2.76, "asymmetry": 0.07, "isotope": "2H", "quadrupole_coupling_size_MHz": 0.191, "highest_NQR_line_MHz": 0.147}, "H8": {"Vzz_1e21_V_per_m2": 2.83, "asymmetry": 0.07, "isotope": "2H", "quadrupole_coupling_size_MHz": 0.195, "highest_NQR_line_MHz": 0.15}, "H9": {"Vzz_1e21_V_per_m2": 2.75, "asymmetry": 0.08, "isotope": "2H", "quadrupole_coupling_size_MHz": 0.19, "highest_NQR_line_MHz": 0.146}, "N": {"Vzz_1e21_V_per_m2": -2.38, "asymmetry": 0.22, "isotope": "14N", "quadrupole_coupling_size_MHz": 1.18, "highest_NQR_line_MHz": 0.947}, "I1": {"Vzz_1e21_V_per_m2": 80.2, "asymmetry": 0.09, "Vzz_axis": "towards a neighbouring I", "isotope": "127I", "quadrupole_coupling_size_MHz": 1335, "highest_NQR_line_MHz": 400}, "I2": {"Vzz_1e21_V_per_m2": 138, "asymmetry": 0.05, "Vzz_axis": "towards a neighbouring I", "isotope": "127I", "quadrupole_coupling_size_MHz": 2294, "highest_NQR_line_MHz": 688}, "I3": {"Vzz_1e21_V_per_m2": 109, "asymmetry": 0.13, "Vzz_axis": "towards a neighbouring C", "isotope": "127I", "quadrupole_coupling_size_MHz": 1810, "highest_NQR_line_MHz": 541}, "I4": {"Vzz_1e21_V_per_m2": 61.7, "asymmetry": 0.11, "Vzz_axis": "towards a neighbouring I", "isotope": "127I", "quadrupole_coupling_size_MHz": 1026, "highest_NQR_line_MHz": 307}}}, "ground_state": {"method": "r²SCAN+rVV10", "program": "dft", "energy_above_hull_meV_per_atom": 192, "magnetic_order": "none"}, "notes_on_the_results": {"notes": ["By Löwdin's projections, I1's p orbital along the axis of Vzz holds 1.39 electrons, and the two across it 1.96 each on average; I2's p orbital along the axis of Vzz holds 1.10 electrons, and the two across it 1.96 each on average; I3's p orbital along the axis of Vzz holds 1.09 electrons, and the two across it 1.92 each on average. These counts move charge from anions to cations, so they compare only between sites with like neighbours, and to about 0.03 electron. In our tests such counts followed large changes of a gradient, but not always those of about 10%.", "The remaining notes are on the crystal's structure and ground state.", "The crystal's relaxation moved far from the starting structure.", "The ground state's band edges weren't searched for again with spin–orbit coupling, so its gap with that may be too wide.", "In our tests on crystals of molecules, so narrow a gap in r²SCAN+rVV10 was typically 25 to 40% narrower than HSE06's, which may itself be too narrow."]}, "run_times": {"this_property": ["r²SCAN+rVV10 single point with electric field gradients (54 atoms, 60 k-points): 45 s on 16 vCPUs (Intel Xeon).", "r²SCAN+rVV10 single point (54 atoms, 60 k-points): 59 s on 16 vCPUs (Intel Xeon).", "Together these used 28 vCPU-minutes."]}}